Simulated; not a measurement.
{"formula": "BaPuV2O8", "space_group": "C2/m", "property": "effective masses", "method": {"name": "r²SCAN without spin–orbit coupling or phonons, as the bare bands' conductivity masses, averaged over each edge's carriers at 300 K", "program": "The DFT code and BoltzTraP2 26.3.1"}, "notes": ["A carrier's mass is the harmonic mean over directions.", "The distance to the next band is the least at one k-point, among the states within 0.1 eV of the edge.", "A density-of-states mass is that of one band with both spins which would hold as many carriers.", "The moments are held in their order, which a real crystal may have lost at 300 K. Another order, even of nearly the same energy, can halve or double a heavy mass.", "Values are capped at 50 mₑ. A heavier mass is only rough, and the interpolation's noise can make it far too light.", "In reality an actinide's 5f bands are much changed by spin–orbit coupling and by correlation, which are left out, so the figures for any edge that is made of them are only a rough guide.", "Coordinates of k are in the reciprocal axes of the conventional cell.", "The remaining notes are on the crystal's structure and ground state.", "A partly filled 5f shell has several states in r²SCAN, and a calculation can end in one that is up to 0.1 eV per atom above the lowest, with another gap and another ranking of the magnetic orders.", "r²SCAN puts the filled 5f levels of plutonium too high and the empty ones too low, so the real gap may be much wider than r²SCAN's, as it was by 1.5 to 2 eV in our tests of three dioxides.", "r²SCAN can choose the wrong magnetic order, or give one to a crystal that really has none."], "caution": "Some of these results are doubtful; see the notes after them.", "structure": {"cell": {"a": 8.783, "b": 5.776, "c": 8.092, "beta": 92.5}, "sites": [["Ba", "2a", 0, 0, 0], ["Pu", "2c", 0, 0, 0.5], ["V", "4i", 0.3776, 0, 0.7299], ["O", "4i", 0.2435, 0, 0.5707], ["O", "4i", 0.3046, 0, 0.915], ["O", "8j", -0.0149, 0.249, 0.711]], "relaxed_in": "r²SCAN", "starting_structure": "a calculated one from the Open Quantum Materials Database"}, "values": {"electron_mass_mₑ": "over 50", "electron_masses_by_direction_mₑ": {"along a": 33, "along b": 46, "along c": "over 50"}, "electron_density_of_states_mass_mₑ": 20, "effective_density_of_conduction_states_at_300_K_per_cm3": 2.2e+21, "conduction_bottom_at": "Γ", "distance_to_the_next_conduction_band_of_its_spin_eV": 0.34, "distance_to_the_conduction_bottom_of_the_other_spin_eV": 0.91, "hole_mass_mₑ": 12, "hole_masses_by_direction_mₑ": {"normal to the bc plane": 6.3, "along b": 14, "along c": "over 50"}, "hole_density_of_states_mass_mₑ": 10, "effective_density_of_valence_states_at_300_K_per_cm3": 7.9e+20, "valence_top_at": "zone-boundary point k = (1, 0, 0)", "distance_to_the_next_valence_band_of_its_spin_eV": 0.17, "distance_to_the_valence_top_of_the_other_spin_eV": 1.25}, "ground_state": {"method": "r²SCAN", "program": "dft", "energy_above_hull_meV_per_atom": 26, "magnetic_order": "ferromagnetic", "kind_of_order_is_decided_in_this_method": false}, "notes_on_the_results": {"notes": ["Electrons, whose edge lies at Γ: 32.9 mₑ along a, 46.5 along b and 420 along c, with a harmonic mean of 55. Their density-of-states mass, that of one band with both spins which would hold as many carriers as all their valleys do, is 19.6 mₑ. At the edge's own wavevector, the next band of its spin lies 0.34 eV higher. Among the states within 0.1 eV of the edge, that vertical distance is no smaller. The other spin's edge lies about 0.91 eV higher.", "Holes, whose edge lies at the zone-boundary point k = (1, 0, 0): 6.35 mₑ normal to the bc plane, 13.5 along b and 69 along c, with a harmonic mean of 12.2. Their density-of-states mass, that of one band with both spins which would hold as many carriers as all their valleys do, is 10.0 mₑ. At the edge's own wavevector, the next band of its spin lies 0.17 eV lower. Among the states within 0.1 eV of the edge, that vertical distance is no smaller. The other spin's edge lies about 1.25 eV lower.", "HSE06 puts the valence top at zone-boundary point k = (0.5, 0.5, 0), so the holes' masses may differ from these.", "The gap of these bands, 1.25 eV, is well under HSE06's, 3.27, so their edges may be other states than the real ones, or have other shapes.", "The remaining notes are on the crystal's structure and ground state.", "The ground state's moments on plutonium are the spins alone, without the orbital moments that spin–orbit coupling brings. The real moments on plutonium, and their order, may be quite different, or they may vanish.", "The magnetic order is undecided, since the lowest states are too close to rank with confidence."], "on_the_method": {"known_error": "We have no test on magnets or on bands as narrow as its electrons' and holes', whose masses depend strongly on the functional, and whose real carriers often hop as small polarons."}}, "run_times": {"this_property": ["r²SCAN single point with band energies, 5 runs (12 atoms, 240 k-points, spin-polarised): from 45 s (bands at 82 k-points) to 63 s (bands at 320 k-points) on 16 vCPUs (Intel Xeon), summing to 4.6 min.", "BoltzTraP2, band interpolation and Boltzmann transport (12 atoms, 5 bands, 342 irreducible k-points): 3 s on 4 vCPUs (AMD EPYC).", "Together these used 74 vCPU-minutes."]}}